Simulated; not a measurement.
{"material": "amorphous SiO₂/largely crystalline HfO₂ with an oxide layer of 75% Rb and 25% U", "family": "dipole layers between amorphous silica and largely crystalline hafnia", "design": {"dopant": "Rb", "codopant": "U", "share": 25}, "added_cations_1e14_per_cm2": {"Rb": 5.44, "U": 1.81}, "method": "Learned potentials made this structure. NEP89 quenched the two films, and PET-MAD relaxed them, and then, with every mass set to 25 u, melted the middle of the stack at 5000 K, held it at 3200 K for 4.5 ps, cooled it to 1400 K in 9 ps and then to 100 K, and relaxed it. r²SCAN at 500 eV (PAW, Γ point, dipole correction) then relaxed it for up to 12 steps, towards 0.12 eV/Å. Atoms tagged 0 stayed where the potentials put them, and those tagged 2 moved as one body. The undoped stacks' and crystalline oxides' values were calculated beforehand in the DFT code, with the same PAW files. A threshold shift is the vacuum step of a blank, which is the same stack with a layer of HfO₂, less this stack's.", "check_against_measurements": "This method missed its check: for six elements, differences between mean shifts were 0.32 V off, where 0.25 was allowed and predicting no change gives 0.44. That supports a large change's direction, and not its size. The other quantities are unchecked. No measured shift was compared for Rb. No measured shift was compared for U.", "limits": "There is no silicon channel, gate metal or fixed charge, and the layer was put at the interface by hand. The potentials have no explicit long-range electrostatics. PET-MAD's energies favour large dipoles more than r²SCAN's do, so it probably exaggerates differences between layers. The slab's free faces can set its gap. The melt's height is fixed by an assumed volume for each oxide, which the added thickness mostly repeats.", "note": "This is one small glass. Its step scatters from glass to glass by 0.6 to 1.2 V, depending on the layer, so only the mean of many is a prediction. A state's shares are as the DFT code divides it among the atoms, and another division would give other shares.", "zero_of_the_shifts": "The blank only adds HfO₂ to HfO₂, which should shift nothing, yet its vacuum step lies 0.26 ± 0.05 V from that of the stack with no layer, for an unknown cause. So the zero of these shifts is unsure by about that much, and those from the blank were mostly more negative than the measured ones.", "threshold_shift_of_all_cells_V": {"mean": -1.321, "standard_error": 0.109, "cells": 113, "mean_from_the_stack_with_no_layer": -1.048}, "r2SCAN": {"vacuum_step_hafnia_less_silica_eV": 0.561, "slab_gap_eV": 1.87, "highest_filled_state_shares": {"Si": 0.0, "O": 0.95, "Hf": 0.05, "U": 0.0, "Rb": 0.0}, "lowest_empty_state_shares": {"Si": 0.0, "O": 0.09, "Hf": 0.0, "U": 0.91, "Rb": 0.0}, "threshold_shift_V": -2.583, "largest_force_left_eV_per_angstrom": 0.066, "dopants": {"Rb": {"effective_coordination_number": 6.32, "oxygen_bond_angstrom": 2.914, "share_of_its_oxygens_on_Si": 0.67, "share_of_its_oxygens_on_Hf": 0.44}, "U": {"effective_coordination_number": 4.81, "oxygen_bond_angstrom": 2.03, "share_of_its_oxygens_on_Si": 0.09, "share_of_its_oxygens_on_Hf": 0.82}}, "Si_O_Si_bridges": 43, "oxygens_on_one_Si": 10, "O_O_bonds": 0}, "structure_from_the_learned_potentials": {"cell_angstrom": [10.5, 10.5, 30.0], "elements": "Si O Si O Si O Si Si O O O Si O Si O O O Si O O O O Si O Si O O O O Si O O O O O O Si Si Si Si Si O O O O O Si O O O O O O O O O Si O O O Si Si O O O Si O Si O O Si Si O O Hf Hf O O Hf O Hf O O O O Hf Hf O Hf O Hf O O Hf O O O O O Hf O Hf O O O O Hf O O O O Hf O O Hf O O Hf Hf O O Hf O Hf Hf O Hf O O O Hf O O O Hf O O O O O O Hf Hf O U Rb Rb O U O O Rb O Rb O Rb Rb O O O O", "tags": "01010000111111011111110110011001001011101000011110000010000101001101001012122112212112211222111221112121111122121111221112221212122122122212122211111111111111111", "positions_angstrom": [[3.743, 9.258, 7.458], [2.282, 3.426, 16.951], [0.996, 9.025, 6.617], [3.54, 1.751, 11.12], [5.669, 6.847, 7.624], [3.729, 0.395, 7.672], [1.188, 6.043, 6.297], [9.689, 3.949, 6.066], [9.172, 1.647, 12.802], [2.133, 7.944, 13.212], [7.396, 3.622, 12.7], [8.758, 1.369, 9.536], [1.317, 8.092, 10.664], [1.59, 4.34, 11.061], [6.398, 7.084, 9.05], [5.73, 5.679, 13.15], [5.236, 9.959, 19.129], [6.333, 4.669, 12.069], [0.277, 4.612, 10.1], [9.371, 0.242, 10.553], [4.749, 3.932, 18.295], [1.457, 3.328, 12.229], [3.985, 4.706, 6.419], [6.679, 1.172, 11.874], [2.477, 0.565, 11.516], [5.349, 4.508, 5.493], [6.988, 3.467, 7.327], [8.506, 2.648, 10.492], [3.424, 10.008, 12.359], [10.188, 5.199, 8.732], [9.614, 4.097, 7.693], [9.47, 9.468, 12.735], [8.946, 6.193, 9.016], [3.477, 3.138, 6.657], [1.923, 5.83, 11.737], [4.702, 2.614, 8.739], [3.095, 3.991, 18.178], [8.872, 8.0, 12.448], [4.106, 3.033, 10.258], [4.295, 1.884, 7.354], [7.829, 2.204, 11.989], [2.595, 9.152, 6.309], [4.532, 5.652, 7.669], [8.241, 4.316, 5.361], [0.747, 9.041, 8.228], [2.857, 4.054, 10.02], [1.247, 7.252, 12.061], [8.14, 7.879, 10.953], [10.195, 7.019, 12.44], [8.18, 1.117, 6.322], [0.695, 7.567, 5.95], [9.844, 1.242, 8.332], [0.072, 10.287, 6.129], [0.232, 5.026, 5.48], [2.055, 0.027, 10.037], [2.716, 5.594, 5.894], [6.854, 4.629, 6.175], [5.634, 1.477, 6.542], [7.288, 1.22, 8.733], [5.169, 3.857, 11.189], [9.772, 1.103, 6.68], [9.919, 0.39, 12.106], [5.046, 8.304, 7.122], [3.22, 8.6, 8.851], [7.159, 5.468, 10.898], [7.719, 6.638, 9.974], [6.85, 6.189, 6.685], [1.756, 9.062, 9.477], [0.929, 5.877, 7.908], [10.278, 2.436, 5.882], [3.243, 9.058, 13.736], [7.044, 1.832, 7.237], [2.338, 8.18, 19.997], [2.974, 3.064, 22.626], [10.45, 3.221, 17.221], [1.726, 6.556, 24.213], [5.829, 4.81, 24.637], [1.747, 8.058, 16.833], [2.353, 6.186, 20.639], [0.579, 4.807, 24.639], [1.726, 3.058, 24.213], [8.18, 10.044, 19.298], [8.224, 3.058, 22.627], [8.827, 3.826, 16.089], [6.686, 2.83, 19.969], [9.637, 8.306, 23.109], [6.976, 3.059, 24.213], [7.024, 8.477, 16.285], [1.313, 2.722, 20.78], [0.581, 8.307, 24.633], [4.388, 8.31, 23.108], [5.503, 10.06, 22.823], [6.221, 2.781, 16.107], [0.794, 6.658, 17.886], [2.627, 5.546, 18.605], [0.581, 1.309, 24.636], [8.223, 6.561, 22.626], [0.201, 3.266, 19.248], [1.445, 4.613, 21.303], [3.308, 9.926, 20.103], [3.022, 4.812, 24.585], [8.852, 6.631, 20.148], [0.252, 6.555, 22.823], [7.853, 5.064, 18.674], [0.348, 5.164, 16.817], [9.672, 1.536, 20.974], [6.464, 9.424, 20.509], [9.655, 8.356, 21.013], [0.254, 3.059, 22.823], [2.972, 10.058, 22.625], [0.061, 9.706, 18.433], [9.638, 4.806, 23.11], [1.529, 0.592, 20.479], [0.418, 6.389, 19.809], [10.162, 10.136, 20.27], [4.651, 8.565, 21.076], [8.273, 1.312, 24.585], [1.724, 10.057, 24.21], [6.305, 7.204, 14.76], [9.886, 9.444, 16.018], [4.347, 1.269, 21.004], [9.638, 1.309, 23.109], [5.83, 1.308, 24.638], [6.974, 6.559, 24.212], [4.807, 3.128, 20.33], [3.023, 8.309, 24.583], [8.578, 9.027, 17.465], [3.022, 1.31, 24.578], [7.105, 7.653, 20.039], [8.27, 4.81, 24.581], [4.388, 4.81, 23.11], [4.24, 4.939, 20.991], [8.273, 8.309, 24.585], [8.222, 10.06, 22.628], [8.613, 3.097, 20.098], [5.502, 3.059, 22.824], [2.973, 6.559, 22.626], [5.831, 8.311, 24.636], [2.745, 10.365, 18.031], [0.25, 10.058, 22.823], [8.617, 2.53, 18.148], [4.39, 1.309, 23.107], [6.976, 10.059, 24.214], [5.502, 6.561, 22.822], [1.278, 10.036, 16.691], [5.108, 0.233, 16.505], [5.715, 9.977, 10.377], [9.112, 4.809, 20.999], [7.1, 3.978, 17.192], [0.572, 1.416, 16.503], [1.035, 0.583, 12.275], [5.047, 7.058, 18.291], [9.272, 7.315, 18.12], [3.477, 3.369, 14.295], [7.88, 7.49, 13.583], [9.908, 4.44, 13.725], [4.296, 6.827, 10.994], [6.292, 5.728, 16.052], [4.643, 8.305, 14.132], [2.868, 2.985, 19.498], [2.686, 9.988, 14.919]]}, "structure_after_r2SCAN": {"cell_angstrom": [10.5, 10.5, 30.0], "elements": "Si O Si O Si O Si Si O O O Si O Si O O O Si O O O O Si O Si O O O O Si O O O O O O Si Si Si Si Si O O O O O Si O O O O O O O O O Si O O O Si Si O O O Si O Si O O Si Si O O Hf Hf O O Hf O Hf O O O O Hf Hf O Hf O Hf O O Hf O O O O O Hf O Hf O O O O Hf O O O O Hf O O Hf O O Hf Hf O O Hf O Hf Hf O Hf O O O Hf O O O Hf O O O O O O Hf Hf O U Rb Rb O U O O Rb O Rb O Rb Rb O O O O", "tags": "01010000111111011111110110011001001011101000011110000010000101001101001012122112212112211222111221112121111122121111221112221212122122122212122211111111111111111", "positions_angstrom": [[3.743, 9.258, 7.458], [1.75, 3.024, 16.495], [0.996, 9.025, 6.617], [3.5, 1.666, 11.069], [5.669, 6.847, 7.624], [3.729, 0.395, 7.672], [1.188, 6.043, 6.297], [9.689, 3.949, 6.066], [9.11, 1.565, 12.799], [1.964, 7.847, 13.12], [7.366, 3.589, 12.65], [8.75, 1.339, 9.538], [1.308, 7.94, 10.566], [1.532, 4.214, 11.019], [6.398, 7.084, 9.05], [5.602, 5.621, 12.929], [4.747, 9.527, 18.763], [6.306, 4.585, 11.955], [0.24, 4.549, 10.071], [9.324, 0.177, 10.531], [4.223, 3.446, 17.8], [1.38, 3.12, 12.104], [3.985, 4.706, 6.419], [6.651, 1.155, 11.782], [2.386, 0.524, 11.482], [5.349, 4.508, 5.493], [6.988, 3.467, 7.327], [8.54, 2.616, 10.498], [3.323, 9.895, 12.225], [10.188, 5.199, 8.732], [9.614, 4.097, 7.693], [9.368, 9.386, 12.711], [8.946, 6.193, 9.016], [3.477, 3.138, 6.657], [1.815, 5.679, 11.755], [4.702, 2.614, 8.739], [2.572, 3.55, 17.739], [8.77, 7.92, 12.431], [4.067, 2.956, 10.238], [4.295, 1.884, 7.354], [7.808, 2.166, 11.968], [2.595, 9.152, 6.309], [4.532, 5.652, 7.669], [8.241, 4.316, 5.361], [0.747, 9.041, 8.228], [2.823, 3.988, 9.999], [1.139, 7.124, 11.97], [8.042, 7.854, 10.932], [10.077, 6.93, 12.302], [8.18, 1.117, 6.322], [0.695, 7.567, 5.95], [9.844, 1.242, 8.332], [0.072, 10.287, 6.129], [0.232, 5.026, 5.48], [1.935, 0.002, 10.008], [2.716, 5.594, 5.894], [6.854, 4.629, 6.175], [5.634, 1.477, 6.542], [7.288, 1.22, 8.733], [5.152, 3.759, 11.118], [9.772, 1.103, 6.68], [9.842, 0.305, 12.098], [5.046, 8.304, 7.122], [3.22, 8.6, 8.851], [7.159, 5.362, 10.793], [7.699, 6.6, 9.96], [6.85, 6.189, 6.685], [1.742, 9.018, 9.474], [0.929, 5.877, 7.908], [10.278, 2.436, 5.882], [3.098, 8.944, 13.587], [7.044, 1.832, 7.237], [1.792, 7.704, 19.511], [2.412, 2.565, 22.168], [9.977, 2.827, 16.784], [1.163, 6.057, 23.754], [5.266, 4.312, 24.178], [1.332, 7.684, 16.382], [1.817, 5.702, 20.2], [0.016, 4.308, 24.181], [1.163, 2.559, 23.754], [7.718, 9.641, 18.964], [7.661, 2.559, 22.169], [8.376, 3.504, 15.641], [6.15, 2.362, 19.463], [9.075, 7.807, 22.65], [6.413, 2.56, 23.755], [6.586, 8.253, 16.046], [0.778, 2.258, 20.347], [0.018, 7.808, 24.175], [3.825, 7.811, 22.65], [4.94, 9.561, 22.365], [5.779, 2.524, 15.517], [0.326, 6.304, 17.48], [2.132, 5.107, 18.163], [0.018, 0.81, 24.177], [7.66, 6.062, 22.168], [-0.343, 2.793, 18.791], [0.91, 4.138, 20.871], [2.795, 9.452, 19.703], [2.459, 4.313, 24.126], [8.346, 6.13, 19.688], [-0.311, 6.056, 22.365], [7.401, 4.607, 18.274], [-0.097, 4.811, 16.41], [9.141, 1.069, 20.521], [5.962, 8.945, 20.128], [9.143, 7.855, 20.568], [-0.309, 2.56, 22.364], [2.409, 9.559, 22.167], [-0.381, 9.257, 18.066], [9.076, 4.308, 22.651], [1.03, 0.142, 20.092], [-0.106, 5.89, 19.361], [9.687, 9.658, 19.919], [4.126, 8.05, 20.623], [7.71, 0.813, 24.126], [1.162, 9.558, 23.752], [6.07, 7.007, 14.545], [9.478, 9.05, 15.655], [3.8, 0.796, 20.552], [9.076, 0.81, 22.651], [5.267, 0.81, 24.18], [6.411, 6.06, 23.753], [4.273, 2.639, 19.868], [2.46, 7.81, 24.125], [8.184, 8.679, 17.167], [2.46, 0.811, 24.12], [6.625, 7.213, 19.57], [7.707, 4.311, 24.123], [3.825, 4.311, 22.651], [3.701, 4.44, 20.528], [7.711, 7.81, 24.126], [7.66, 9.561, 22.169], [8.077, 2.624, 19.628], [4.939, 2.56, 22.366], [2.41, 6.06, 22.168], [5.268, 7.812, 24.177], [2.257, 9.997, 17.682], [-0.313, 9.559, 22.365], [8.075, 2.107, 17.625], [3.828, 0.81, 22.649], [6.414, 9.56, 23.756], [4.939, 6.062, 22.363], [0.844, 9.654, 16.318], [4.792, 0.033, 16.295], [5.719, 9.827, 10.467], [8.588, 4.308, 20.556], [6.648, 3.6, 16.734], [0.081, 1.01, 16.115], [0.956, 0.467, 12.264], [4.516, 6.637, 17.919], [8.8, 6.902, 17.685], [3.387, 3.3, 14.181], [7.772, 7.348, 13.518], [9.881, 4.44, 13.646], [4.154, 6.637, 10.818], [5.921, 5.454, 15.733], [4.474, 8.143, 13.896], [2.327, 2.533, 19.036], [2.514, 9.85, 14.753]]}, "run_times": ["melt and quench of 2 cells with the learned potential PET-MAD, 64 runs (161 atoms): 2,244 to 7,553 s each on 4 vCPUs (AMD EPYC, Intel Xeon).", "r²SCAN relaxation, 122 runs (161 atoms): 326 to 2,683 s each on 16 vCPUs (AMD EPYC, Intel Xeon).", "HSE06 single point, 2 runs (161 atoms): 611 to 837 s each on 16 vCPUs (AMD EPYC)."]}